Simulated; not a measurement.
{"formula": "MgZn3S4", "space_group": "P-43m", "property": "point defect", "of": {"defect": "Mg on Zn's site"}, "method": {"name": "HSE06 supercell at one k-point, with the atoms held where r²SCAN left them after a search in PBEsol, and corrected for its size", "program": "VASP 6.6.1, with our DFT code for the band gap and the permittivities, and pydefect 0.10.1 for the correction", "known_error": "This sort of defect wasn't checked systematically, but donors' levels deeper than 0.1 eV were 0.3 eV from measured ones on average, and anion vacancies' 0.5 eV."}, "notes": ["VASP then ran HSE06 on one of the defect's structures and on the perfect cell, with the atoms held. Those are the states that were stable in r²SCAN or might become so, and the hybrid hasn't tested any other charge. The valence-band top is the perfect cell's highest level, moved by r²SCAN's step from its k-point to the true top, and the gap of 3.6 eV is HSE06's by our DFT code.", "An electron that might trap itself beside it wasn't sought. Only the nearest neighbours are listed, so longer bonds may be left out.", "The remaining notes are on the crystal's structure and ground state.", "The gap in r²SCAN is typically 20 to 30% too narrow, by our tests."], "caution": "Some of these results are doubtful; see the notes after them.", "structure": {"cell": {"a": 5.458}, "sites": [["Mg", "1a", 0, 0, 0], ["Zn", "3c", 0, 0.5, 0.5], ["S", "4e", 0.2562, 0.2562, 0.2562]], "relaxed_in": "r²SCAN", "starting_structure": "a calculated one from the Materials Project"}, "values": {"host_band_gap_eV": 3.57, "stable_charges": [0], "transition_levels": []}, "ground_state": {"method": "r²SCAN", "program": "our DFT code", "energy_above_hull_meV_per_atom": 19, "magnetic_order": "none"}, "notes_on_the_results": {"notes": ["Charges from +2 to −2 were calculated, in a supercell of 48 atoms whose images lie 9.5 Å apart. There, at one mean-value k-point, away from Γ, VASP relaxed 15 defect structures with PBEsol, and then, with r²SCAN, the best at each charge that the defect held. A relaxation stops, often at its first step in the second functional, once it is predicted to gain under 4 meV more in the first or 8 meV in the second, and that gain is counted. One that runs out of steps may have up to 50 meV left. The size correction (after Kumagai and Oba) uses a static permittivity of 8.0.", "The defect is neutral at every Fermi level, with no level found in the gap. No positive state was found to be stable in the gap. No negative state was found to be stable in the gap.", "Counting from the valence-band top, the study from r²SCAN's energies, in the same gap, has no level in the gap.", "At a charge of 0, it has 4 S at 2.42 Å, where Zn had 4 S at 2.34 Å.", "HSE06 often makes so wide a gap too narrow, by a few tenths of an eV or, in the widest, by over 2 eV, so levels may lie further from one edge or both than is given, and one just inside the true gap may be missed."]}, "run_times": {"this_property": ["Our DFT code, r²SCAN single point (8 atoms, 54 k-points): 6 s on 4 vCPUs (AMD EPYC).", "Our DFT code, HSE06 single point with band energies (8 atoms, 54 k-points, bands at 1 k-point): 13 s on 16 vCPUs (AMD EPYC).", "Our DFT code, r²SCAN single point with band energies (8 atoms, 108 k-points, bands at 4 k-points): 4 s on 4 vCPUs (AMD EPYC).", "Our DFT code, r²SCAN DFPT Γ-point phonons, permittivity and Born charges with their ground state (8 atoms, 5×5×5 k-mesh, further k-points of its own for the field's response): 27 s on 16 vCPUs (Intel Xeon).", "pydefect, finite-size charge corrections, 19 runs: 2 to 3 s each on 4 vCPUs (Intel Xeon), summing to 39 s.", "Its runs, timed or not, include those on the perfect crystal, and the semilocal search for the defect's structures."]}}